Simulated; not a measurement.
{"formula": "PrBO3", "space_group": "Pnma", "property": "point defect", "of": {"defect": "Cl on O's site", "site": ["O", "4c", 0.0992, 0.25, 0.5717]}, "method": {"name": "HSE06 supercell at one k-point, with the atoms held where r²SCAN left them after a search in PBEsol, and corrected for its size", "program": "VASP 6.6.1, with our DFT code for the band gap and the permittivities, and pydefect 0.10.1 for the correction"}, "notes": ["Charges from +1 to −1 were calculated, in a supercell of 80 atoms whose images lie 10.1 Å apart. There, at one mean-value k-point, away from Γ, VASP relaxed eleven defect structures with PBEsol, and then, with r²SCAN, the best at each charge that the defect held. A relaxation stops, often at its first step in the second functional, once it is predicted to gain under 4 meV more in the first or 8 meV in the second, and that gain is counted. One that runs out of steps may have up to 50 meV left. The size correction (after Kumagai and Oba) uses a static permittivity of 11.2 to 14.6 by axis. Of two sites it is on the one that is lowest at a charge of +1, by 0.39 eV in PBEsol. Its other charges were started only there, and on another site its levels may differ.", "Only the nearest neighbours are listed, so longer bonds may be left out.", "The remaining notes are on the crystal's structure and ground state.", "Pr is calculated as trivalent, with its 4f electrons held in the core, so their moment and levels are left out. Its PAW file is pslibrary's, regenerated with an added f projector that was set by agreement with VASP.", "Pr's filled 4f level can really lie above the anions' bands, and narrow the gap greatly.", "The gap in r²SCAN is usually too narrow, unless a real 4f level lies inside it."], "caution": "Some of these results are doubtful; see the notes after them.", "structure": {"cell": {"a": 5.799, "b": 5.074, "c": 8.178}, "sites": [["Pr", "4c", 0.2428, 0.25, 0.0846], ["B", "4c", 0.0837, 0.25, 0.7384], ["O", "4c", 0.0992, 0.25, 0.5717], ["O", "8d", 0.0878, 0.0167, 0.8234]], "relaxed_in": "r²SCAN", "starting_structure": "a calculated one from the Materials Project"}, "values": {"host_band_gap_eV": 6.34, "stable_charges": [1, -1], "transition_levels": [{"charges": "+1/-1", "above_valence_band_eV": 4.4, "below_conduction_band_eV": 1.94}]}, "ground_state": {"method": "r²SCAN", "program": "our DFT code", "energy_above_hull_meV_per_atom": 0, "magnetic_order_without_4f_moments": "none"}, "notes_on_the_results": {"notes": ["VASP then ran HSE06 on three of the defect's structures and on the perfect cell, with the atoms held. Those are the states that were stable in r²SCAN or might become so, and the hybrid hasn't tested any other charge. The valence-band top is the perfect cell's highest level, moved by r²SCAN's step from its k-point to the true top, and the gap of 6.3 eV is HSE06's by our DFT code. The 4f electrons of Pr are held in the core, so any band edge, level or trapping that they would bring is left out.", "As the Fermi level rises through the gap, the defect's charge goes from +1 to −1. (+1/−1) lies 4.40 eV above the valence-band top and 1.94 eV below the conduction-band bottom. It takes more than one electron at once (negative U), and there the charge 0 lies 0.55 eV higher.", "Counting from the valence-band top, the study from r²SCAN's energies, in the same gap, has (+1/−1) at 4.40 eV.", "At a charge of +1, it has 1 B at 1.90 Å and 1 Pr at 2.76 Å, where O had 1 B at 1.37 Å and 1 Pr at 2.43 Å, and lies 0.4 Å off the site. At a charge of −1, it has 2 B at 2.50 to 3.27 Å, 4 Pr at 2.68 to 3.37 Å and 6 O at 2.71 to 3.04 Å, where O had 2 B at 1.37 to 3.21 Å, 4 O at 2.38 to 3.02 Å and 3 Pr at 2.43 to 2.70 Å, and lies 0.6 Å off the site, and one B atom has moved 0.8 Å away from the defect's site.", "HSE06 often makes so wide a gap too narrow, by a few tenths of an eV or, in the widest, by over 2 eV, so levels may lie further from one edge or both than is given, and one just inside the true gap may be missed.", "The remaining notes are on the crystal's structure and ground state.", "Only estimates put some other structures of this formula higher, so one may still be lower. They rest on stored DFT results in VASP's r²SCAN, shifted by a fit to the scale of our DFT code's r²SCAN. Only the shift depends on structures that a learned potential relaxed."], "on_the_method": {"known_error": "Twenty donors' levels were 0.13 eV from measured ones on average, but the eight deeper than 0.1 eV were 0.3 off and the worst 1.2."}}, "run_times": {"this_property": ["Our DFT code, r²SCAN single point (20 atoms, 36 k-points): 9 s on 4 vCPUs (AMD EPYC).", "Our DFT code, HSE06 single point with band energies (20 atoms, 24 k-points, bands at 1 k-point): 40 s on 16 vCPUs (AMD EPYC).", "Our DFT code, r²SCAN single point with band energies (20 atoms, 90 k-points, bands at 4 k-points): 12 s on 4 vCPUs (AMD EPYC).", "Our DFT code, r²SCAN DFPT Γ-point phonons, permittivity and Born charges with their ground state (20 atoms, 36 k-points, 144-point k-mesh for the field's response in a reduced basis): 3.3 min on 16 vCPUs (AMD EPYC).", "pydefect, finite-size charge corrections, 12 runs: 2 to 3 s each on 4 vCPUs (Intel Xeon), summing to 25 s.", "Its runs, timed or not, include those on the perfect crystal, and the semilocal search for the defect's structures."]}}